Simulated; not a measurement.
{"formula": "Ni2PtF8", "space_group": "C2/m", "property": "relaxed structure and formation energy", "method": {"name": "r²SCAN+U (U = 2.4 eV on Ni)", "program": "our DFT code", "known_error": "On oxides and halides with a U in our tests, it missed measured formation enthalpies by 0.03 eV per atom and volumes by 1% on average. Its competing phases and elements may have used any of our builds. Put on one zero, their energies agreed within 0.13 meV per atom in nine of ten, but about one magnetic run in fifty ended in another state."}, "notes": ["A learned potential took the relaxation's first steps, and DFT finished it. No distortion of lower symmetry was looked for, except any that an order of spins or orbitals brings, so the crystal may be unstable against one.", "The values with spin–orbit coupling rest on a further run, with no atom moved and the spins started along c. All the others leave it out. In our tests on six compounds, our DFT code and VASP differed by 0.01 eV per atom on average in the coupling's effect on the formation energy.", "The hull is built from a list of measured and predicted phases of these elements, in the same method. Most of those were relaxed by a learned potential and then loosely by DFT, which in a few left the potential's cell as it was.", "The energies of the metals with a U, and of O₂, F₂ and Cl₂, each have a shift that is fitted to measured formation enthalpies.", "In our tests on fluorides of Cr and Co, the method favoured the metal's higher valence by about 0.2 eV per metal atom, which bears on the energy above the hull.", "A label such as F1 counts that element's sites, in the structure's order.", "The formation energy is relative to Ni's fitted energy, fcc Pt and F₂'s fitted energy.", "Our list of phases has no other structure of this formula, so none was compared.", "Its gap is called direct or indirect in the zone of the magnetic cell, which is twice as large as the crystal's primitive cell and folds its bands.", "In our tests on five chlorides and bromides, the gap in r²SCAN with a U was up to 1.5 eV too narrow. We have tested no fluoride, whose gap may be several eV too narrow.", "With spin–orbit coupling a gap in r²SCAN+U is usually too narrow, so it needn't be nearer the real one than the gap without.", "r²SCAN+U can choose the wrong magnetic order, or give one to a crystal that really has none."], "values": {"formation_energy_eV_per_atom": -1.913, "energy_above_hull_meV_per_atom": 67, "band_gap_eV": 2.72, "gap_is_direct": true, "least_direct_gap_eV": 2.72, "density_g_per_cm3": 5.95, "volume_Å3_per_atom": 11.78, "magnetic_order": "antiferromagnetic", "kind_of_order_is_decided_in_this_method": true, "net_moment_μB_per_formula_unit": 0.0, "formation_energy_with_spin_orbit_eV_per_atom": -1.926, "band_gap_with_spin_orbit_eV": 2.58, "dimensions_of_bonding": 3, "is_polar": false, "nearest_neighbours_Å": {"Pt–F": 1.94, "Ni–F": 1.96}, "neighbours": {"Ni": "6 F at 1.96 to 2.10 Å [NiF₆ octahedron, angles 83 to 103°]", "Pt": "6 F (2 at 1.94 and 4 at 1.95 Å) [PtF₆ octahedron, angles 83 to 97°]", "F1": "1 Pt at 1.94 Å and 1 Ni at 1.96 Å (Pt–F–Ni 138°)", "F2": "3 Ni (1 at 1.98, 1 at 2.06 and 1 at 2.10 Å)", "F3": "1 Pt at 1.95 Å and 1 Ni at 2.00 Å (Pt–F–Ni 137°)"}, "shortest_distances_of_other_pairs_Å": {"Ni–Ni": 2.94, "Ni–Pt": 3.65}, "lowest_mixture_of_other_formulas": [{"formula": "NiPtF6", "space_group": "R-3", "share_of_atoms": 0.727, "formation_energy_eV_per_atom": -1.857, "structure_is_from": "the Materials Project"}, {"formula": "NiF2", "space_group": "P4_2/mnm", "share_of_atoms": 0.273, "formation_energy_eV_per_atom": -2.309, "structure_is_from": "the Materials Project"}], "energy_above_that_mixture_meV_per_atom": 67}, "structure": {"cell": {"a": 9.28, "b": 6.744, "c": 4.144, "beta": 92.19}, "sites": [["Ni", "4i", 0.3834, 0, 0.2309], ["Pt", "2a", 0, 0, 0], ["F", "4i", 0.1735, 0, 0.2765], ["F", "4i", 0.4031, 0, 0.7374], ["F", "8j", 0.1046, 0.2033, 0.7696]], "relaxed_in": "r²SCAN+U (U = 2.4 eV on Ni)", "before_relaxation": {"source": "a calculated one from the Alexandria database", "space_group": "C2/m", "cell": {"a": 9.402, "b": 6.827, "c": 4.207, "beta": 92.59}, "sites": [["Ni", "4i", 0.3832, 0, 0.2278], ["Pt", "2a", 0, 0, 0], ["F", "4i", 0.1742, 0, 0.278], ["F", "4i", 0.4044, 0, 0.7367], ["F", "8j", 0.1049, 0.203, 0.7702]]}}, "notes_on_the_results": {"notes": ["Through its 6 F, Ni shares edges with 2 Ni, and corners with 2 Ni (Ni–F–Ni 170°) and 3 Pt. Through its 6 F, Pt shares corners with 6 Ni.", "Occupations of the d shells' natural orbitals, out of 1 for each spin, with U = 2.4 eV on Ni: Ni, majority 1.00 × 3, 0.99 × 2 and minority 1.00 × 3, 0.11, 0.09."]}, "run_times": {"relaxation_and_ground_state": ["The learned potential PET-OMat, first guess at the structure, which DFT may not use (11 atoms): 10 s on 4 vCPUs (AMD EPYC).", "Our DFT code, r²SCAN+U single point, 11 runs: from 8 s (11 atoms, 80 k-points, light settings) to 27 s (22 atoms, 45 k-points, spin-polarised, light settings) on 4 vCPUs (AMD EPYC), summing to 3.0 min.", "Our DFT code, r²SCAN+U single point, 9 runs (spin-polarised): from 7 s (22 atoms, 40 k-points, light settings) to 33 s (22 atoms, 168 k-points) on 16 vCPUs (AMD EPYC), summing to 2.0 min.", "Our DFT code, r²SCAN+U relaxation (11 atoms, 80 k-points, spin-polarised, 5 steps): 9 s on 16 vCPUs (AMD EPYC).", "Our DFT code, r²SCAN+U single point with band energies, 3 runs (22 atoms, spin-polarised): from 12 s (24 k-points, bands at 11 k-points) to 50 s (168 k-points, bands at 154 k-points) on 16 vCPUs (AMD EPYC), summing to 1.8 min.", "Our DFT code, r²SCAN+U+SOC single point with band energies, 2 runs (22 atoms, 24 k-points): 29 s (bands at 11 k-points) and 30 s (with a search for the band edges over many further k-points) on 16 vCPUs (AMD EPYC).", "Together these used 91 vCPU-minutes."]}}